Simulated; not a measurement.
{"formula": "TlAg2MoCl6", "space_group": "R-3", "property": "orbital make-up of the electronic states", "method": {"name": "r²SCAN+U+rVV10 (U = 2.7 eV on Mo), with Löwdin's projections of the states", "program": "our DFT code", "known_error": "In our tests on eleven compounds of Cr to Ni, VASP's U, which acts on other orbitals than our DFT code's, gave the d states 1 to 9 points more of the valence edge, in one made the lowest empty state another band's, and moved the d states' centre up by up to 0.4 eV and the anion's p down by up to 0.6 in the five where those were compared, while another choice of orbitals often changes a share by 10 to 60% of itself."}, "notes": ["Our DFT code projects the states on free atoms' orbitals, made orthogonal by Löwdin's method, and our own script averages over energy, so counts and shares are approximate.", "A shell's centre is the mean energy of the middle 80% of its filled states, over all its element's atoms, and its marks are the means around their 10% and 90% points. Its count includes its share of the bonds, so a formally empty shell has one too.", "Energies are from the valence-band top, and states are counted down to −12 eV, or −17 for Tl 6s, Tl 6p, Mo 4d and Cl 3p. A shell may have gaps between its marks, so its centre is a mean and needn't be a level. Weight in a distant band can pull a mark far out, and the centre too.", "The U lowers the filled states of the shell that it acts on and raises the empty ones, so these figures depend on its size.", "The shares of the highest filled and the lowest empty state are means over any states that are degenerate with them. Those within 0.3 eV can differ, since a flatter band nearby can outweigh that state.", "The rest of the states lies in shells that aren't named, such as most elements' outer s, or in no orbital, as between the atoms. Most metals' empty p shells aren't projected on, so their neighbours' counts and shares take in part of that weight.", "These states are calculated without spin–orbit coupling, which would split Tl 6p.", "The remaining notes are on the crystal's structure and ground state.", "r²SCAN+U+rVV10 can choose the wrong magnetic order, or give one to a crystal that really has none."], "caution": "The crystal's structure or ground state is in some doubt; see the notes after the results.", "structure": {"cell": {"a": 6.674, "c": 21.023}, "sites": [["Tl", "3a", 0, 0, 0], ["Ag", "6c", 0, 0, 0.162], ["Mo", "3b", 0, 0, 0.5], ["Cl", "18f", -0.0171, 0.2928, 0.5688]], "relaxed_in": "r²SCAN+U+rVV10 (U = 2.7 eV on Mo)", "starting_structure": "a calculated one from the Alexandria database"}, "values": {"filled_shells": {"Tl 6s": {"electrons_per_atom": 2.0, "centre_eV": -3.64, "lower_mark_eV": -5.3, "upper_mark_eV": -1.1}, "Tl 6p": {"electrons_per_atom": 0.7, "centre_eV": null, "lower_mark_eV": null, "upper_mark_eV": -1.2}, "Ag 4d": {"electrons_per_atom": 9.9, "centre_eV": -1.7, "lower_mark_eV": -3.4, "upper_mark_eV": -0.3}, "Mo 4d": {"electrons_per_atom": 4.5, "centre_eV": -2.99, "lower_mark_eV": null, "upper_mark_eV": -0.7}, "Cl 3p": {"electrons_per_atom": 5.5, "centre_eV": -2.84, "lower_mark_eV": -4.3, "upper_mark_eV": -0.7}}, "shares_within_0.3_eV_of_the_valence_band_top_percent": {"Cl 3p": 48, "Ag 4d": 45, "Mo 4d": 4, "Tl 6s": 1, "the rest": 1}, "shares_within_0.3_eV_of_the_conduction_band_bottom_percent": {"Mo 4d": 54, "Cl 3p": 21, "Tl 6p": 14, "the rest": 10}, "shares_of_the_highest_filled_state_percent": {"Cl 3p": 50, "Ag 4d": 40, "Mo 4d": 7, "Tl 6s": 2, "Tl 6p": 1, "the rest": 1}, "shares_of_the_lowest_empty_state_percent": {"Mo 4d": 51, "Tl 6p": 22, "Cl 3p": 15, "the rest": 12}}, "ground_state": {"method": "r²SCAN+U+rVV10", "program": "our DFT code", "energy_above_hull_meV_per_atom": 33, "magnetic_order": "antiferromagnetic"}, "notes_on_the_results": {"notes": ["Part of Tl 6p lies far down, among the s bands, which pull its lower mark down to −15.0 eV, and can pull its centre too, which comes out at −5.55 eV, so neither is given as a value.", "Part of Mo 4d lies far down, among the s bands, which pull its lower mark down to −6.6 eV, so that isn't given as a value.", "The remaining notes are on the crystal's structure and ground state.", "The crystal's relaxation moved far from the starting structure.", "The gap in r²SCAN+U+rVV10 may be too narrow, but a U on Mo or W can also open a gap in a crystal that is really a metal."]}, "run_times": {"this_property": ["Our DFT code, r²SCAN+U+rVV10 single point with density of states (20 atoms, 48 k-points, 360-point k-mesh for the density of states, spin-polarised): 10 min on 16 vCPUs (Intel Xeon)."]}}